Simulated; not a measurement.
{"formula": "Ca2PdCu4Ga3", "space_group": "P-4m2", "property": "optical response and colour of a metal", "method": {"name": "r²SCAN", "program": "dft", "known_error": "In our tests on 21 metals, its reflectance near 633 nm missed the measured one by 4 percentage points in the median, but by 19 to 28 in copper, TiN and AuAl₂, and in an earlier test by 38 in VN."}, "notes": ["The spectrum is that of independent particles, without local fields or spin–orbit coupling. The free electrons' damping isn't calculated, but taken as 0.1 eV. The transitions between bands are smeared by 0.1 eV, and their lifetimes, which would smooth peaks and dips, are left out.", "A reflectance is a flat surface's at normal incidence, and the colour is that of its mirror reflection in daylight. They and ε are means over polarisations. The film is free-standing and has that mean ε, and the sunlight is AM1.5G. The sphere is far smaller than the wavelength, and a value for a range is a mean over photon energy.", "r²SCAN puts the filled d bands of Cu too high, so any transitions from them begin too low, in a true metal by some tenths of an eV.", "The lowest plasmon is taken as the first energy at which ε₁ rises through zero with an ε₂ under 2, or under 5 if that zero is sharp. The strongest peak of energy loss can lie far higher. Over 8 eV ε₁ often grazes zero, so the plasmon can be many eV wide, and another zero could have counted. Its energy hasn't been tested against measurement."], "values": {"unscreened_plasma_energy_of_free_electrons_eV": 5.81, "least_unscreened_plasma_energy_over_polarisations_eV": 4.56, "polarisation_of_plasmon_and_onset": "across c", "lowest_plasmon_eV": 12.46, "interband_onset_eV": null, "reflectance_percent": {"450 nm": 59, "550 nm": 68, "633 nm": 75, "650 nm": 77}, "permittivity_at_633_nm": {"ε1": -13, "ε2": 8.8}, "interband_ε2": {"0.5 eV": 88, "0.75 eV": 51, "1 eV": 33, "1.25 eV": 24, "1.5 eV": 16, "2 eV": 8.4, "3 eV": 5.5, "5 eV": 5.4}, "plasmonic_quality_−ε1/ε2_at_633_nm": 1.4, "colour_CIELAB": {"L*": 86, "a*": 2, "b*": 8, "C*": 8}, "sunlight_absorbed_by_an_opaque_piece_percent": 25, "daylight_through_a_10_nm_film_percent": 39, "width_of_hyperbolic_range_eV": 0.0, "absorption_of_a_small_sphere_in_water_um2_per_um3": {"400 to 700 nm": 29, "700 to 1350 nm": 2.9}, "mean_interband_ε2_from_800_to_2500_nm": 39}, "structure": {"cell": {"a": 4.055, "c": 10.531}, "sites": [["Ca", "2g", 0, 0.5, 0.2496], ["Pd", "1a", 0, 0, 0], ["Cu", "1c", 0.5, 0.5, 0.5], ["Cu", "1d", 0, 0, 0.5], ["Cu", "2g", 0, 0.5, 0.8566], ["Ga", "1b", 0.5, 0.5, 0], ["Ga", "2g", 0, 0.5, 0.6273]], "relaxed_in": "r²SCAN", "starting_structure": "a calculated one from the Alexandria database"}, "ground_state": {"method": "r²SCAN", "program": "dft", "energy_above_hull_meV_per_atom": 78, "magnetic_order": "none"}, "notes_on_the_results": {"notes": ["The free electrons' plasma energy is 5.81 eV (6.3 across c and 4.6 along c). The plasmon is given for light polarised across c, where the crystal conducts best. With the transitions between bands, the lowest plasmon lies at 12.46 eV, where that polarisation's ε₁ rises through zero and ε₂, with the free electrons' part, is 0.96.", "Up to 8 eV, the mean ε₂ of the transitions between bands has a local peak of 6.8 at 4.3 eV. For light polarised across c, the ε₂ of the transitions between bands is already over 1 at 0.3 eV, the lowest energy that is looked at, so no onset is given. A clear window, in which it stays under 1 just above the plasmon, is looked for only where the plasmon lies under 5 eV.", "Between 0.5 and 5 eV, a small sphere of it in water absorbs with its most prominent peak at 3.44 eV, where its cross-section for each volume is 71 μm² per μm³ and ε is −2.6 + 4.7i for the polarisation that absorbs most. By 5 eV that cross-section has risen further, to 88. The sphere's plasmon needs ε₁ near −3.5 and a small ε₂.", "From 3.64 eV to 4.13 eV, ε₁ is negative for one polarisation and positive for another. But to count as hyperbolic it has to be larger in size than ε₂ in both, and no such range is 0.05 eV wide. Within that stretch it comes nearest at 3.88 eV, where ε is −0.71 + 5.1i across c and 0.88 + 6.5i along c."]}, "run_times": {"this_property": ["r²SCAN single point with independent-particle optics (10 atoms, 324 k-points, 162-point k-mesh for the optics, 148 bands, k·p interpolation between the k-points): 2.7 min on 4 vCPUs (Intel Xeon)."]}}